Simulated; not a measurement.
{"material": "A free film of antipolar orthorhombic (Pbca) ZrO2 with (100) faces, 6 layers of cations thick, at its crystal's own lattice, with 1 × (O added as a peroxide) on each face of the cell", "series": ["A free film of antipolar orthorhombic (Pbca) ZrO2 with (100) faces, 6 layers of cations thick, at its crystal's own lattice, with both faces ended alike. What changes is the ending.", "A free film of ZrO2 with faces that come from the fluorite cube's {100}, 6 layers of cations thick, at its crystal's own lattice, with 1 × (O added as a peroxide) on each face of the cell. What changes is the phase and its face.", "A free film of a compound in the phase antipolar orthorhombic (Pbca) with (100) faces, 6 layers of cations thick, at its crystal's own lattice, with 1 × (O added as a peroxide) on each face of the cell. What changes is the compound.", "A free film of antipolar orthorhombic (Pbca) ZrO2 with (100) faces, 6 layers of cations thick, at its crystal's own lattice, with n × (O added as a peroxide) on each face of the cell. What changes is the number n."], "method": "Plane-wave PAW DFT in VASP 6.6.1, with static nuclei and a 600 eV cutoff, on a neutral periodic film of Zr12O26 with 14 Å of vacuum and a dipole correction. It was cut from the crystal's r²SCAN+rVV10 structure (indexed on a cell of 10.068, 5.263 and 5.085 Å at 90.0°, 90.0° and 90.0°), with a face of 5.085 × 5.263 Å at 90.0°. Energies are on a 2×2 k-mesh that is shifted off Γ. Levels are on a 2×2 one with Γ, which can miss a band's edge, and so are HSE06's energies, as differences from r²SCAN+rVV10's. One-shot HSE06 is HSE06's energy and levels on r²SCAN+rVV10's orbitals, without self-consistency. There is no vibrational energy, substrate or electrode. The learned potential PET-MAD, with an electrostatic term of ours, relaxed 369 arrangements of a face on 1 cut of the crystal, with the inside held, and then 48 whole films. With its steps, r²SCAN+rVV10 relaxed 2 structures, and this is the lowest that keeps the phase. The others ended +0.08 eV from it. No larger cell was searched, and no other phase unless the film fell into it. Every atom was free, with no symmetry. The other functionals' values are single points on that structure and on its crystal's. By our own marks, a film keeps its phase if at most a twentieth of its middle layers' bonds break, as few are new, and as vectors they lie within 0.35 Å of the crystal's on average. A bond that moves by over 1.2 Å counts as broken.", "known_errors": ["We have no measured energy for this sort of ending.", "The crystals' ionisation energies in HSE06, one-shot or self-consistent, against 9 from photoemission on oxides and GaN: 7% off on average (our mark is 10%), and 3 are too large in size; the changes between them are 71% off (mark 50%), and 24 of 27 go the right way. This missed our marks.", "A search with twice the effort, from another seed, found a lower form, by over 0.02 J/m², in 3 of 34 films with an ending or moved ions that keep their phase. The largest gain was 0.09 J/m², or 8% of their mean surface energy.", "The records give the forms so found, but a film with no such start may have missed as much.", "In PBEsol, Quantum ESPRESSO's energies for each area differ from VASP's by 1.1% on average, in 82 of our bare films.", "On average over the 319 of our bare ZrO2 films that had both, one-shot HSE06 differs from self-consistent HSE06 by 0.2% in the energy for each area, +0.05 eV (+0.6%) in the ionisation energy and +0.12 eV (+2.4%) in the gap."], "doubts": ["Some of these results are doubtful; see the notes after them."], "thickness_at_the_crystal's_density_nm": 1.51, "r²SCAN+rVV10_phase": "Of the 40 bonds that its middle has as cut, it has broken 0, and it has made 0 new. As vectors they lie 0.11 Å from the crystal's. The coordination there is 6.8. So it keeps its phase.", "energies": {"about": "The film's energy over that of its crystal and the gases, for the area of its two faces, so it's their mean. The cell takes up 1 O2, as free molecules at 0 K.", "surface_energy_J_per_m2": {"r²SCAN+rVV10": 2.147, "r²SCAN": 1.941, "PBEsol": 1.802, "LDA": 1.945, "one-shot HSE06": 1.921, "HSE06": 1.912, "spread_as_percent_of_the_main_value": 16}, "the_compound's_usual_phase": "monoclinic (P2₁/c)", "the_film's_energy_over_that_phase's_crystal_and_the_gases_meV_per_cation": {"r²SCAN+rVV10": 618.7, "r²SCAN": 580.2, "PBEsol": 542.8, "LDA": 567.8, "one-shot HSE06": 589.2, "HSE06": 587.5}, "its_own_crystal's_part_of_that_meV_per_cation": {"r²SCAN+rVV10": 21.0, "r²SCAN": 39.8, "PBEsol": 41.0, "LDA": 26.4, "one-shot HSE06": 54.5, "HSE06": 55.1}, "coverage": "3.74 × (O added as a peroxide) per nm²", "energy_of_the_change_from_the_bare_film_eV": {"for": "each (O added as a peroxide)", "r²SCAN+rVV10": 0.049, "r²SCAN": 0.105, "PBEsol": 0.128, "LDA": -0.007, "one-shot HSE06": 0.277, "HSE06": 0.268, "methods_agree_on_the_sign": "too close to tell"}}, "r²SCAN+rVV10_stress": {"about": "The film's stress beyond its crystal's, as the mean of its two faces. It's positive where a face would shrink, and x is along the cell's first axis.", "surface_stress_N_per_m": {"xx": 3.5, "yy": 3.8, "xy": 0.01}}, "levels_eV": {"the_top's_vacuum_over_the_bottom's": {"r²SCAN+rVV10": 0.0, "r²SCAN": 0.0, "PBEsol": 0.0, "LDA": 0.0, "HSE06": 0.01}, "about_the_edges": "Against the vacuum beside each face. The film's own edges are its last filled and first empty levels, wherever in the film they lie. The crystal's edges are those of the bulk, placed by the mean potential at the middle layers' cations, so they leave out surface states and confinement.", "the_film's_own_edges": {"r²SCAN+rVV10": {"top": {"ionisation_energy": 7.16, "electron_affinity": 3.44}, "bottom": {"ionisation_energy": 7.15, "electron_affinity": 3.43}, "gap": 3.72}, "one-shot HSE06": {"top": {"ionisation_energy": 8.06, "electron_affinity": 2.97}, "bottom": {"ionisation_energy": 8.05, "electron_affinity": 2.96}, "gap": 5.09}, "HSE06": {"top": {"ionisation_energy": 8.04, "electron_affinity": 3.06}, "bottom": {"ionisation_energy": 8.04, "electron_affinity": 3.06}, "gap": 4.98}}, "the_crystal's_edges": {"r²SCAN+rVV10": {"top": {"ionisation_energy": 7.82, "electron_affinity": 3.46}, "bottom": {"ionisation_energy": 7.81, "electron_affinity": 3.46}, "gap": 4.35}, "one-shot HSE06": {"top": {"ionisation_energy": 8.57, "electron_affinity": 3.0}, "bottom": {"ionisation_energy": 8.57, "electron_affinity": 2.99}, "gap": 5.57}, "HSE06": {"top": {"ionisation_energy": 8.58, "electron_affinity": 3.1}, "bottom": {"ionisation_energy": 8.57, "electron_affinity": 3.09}, "gap": 5.48}}, "change_in_the_crystal's_ionisation_energy_from_the_bare_film_as_the_faces'_mean": {"r²SCAN+rVV10": 0.04, "one-shot HSE06": 0.05, "HSE06": 0.05, "methods_agree_on_the_sign": "too close to tell"}, "a_triplet's_energy_over_this_state_in_r²SCAN+rVV10": "about 3.9. "}, "r²SCAN+rVV10_structure": {"about": "Coordinations are Hoppe's effective ones, with their weighted bond lengths. An anion's charge is Bader's, with its hydrogens'. A face's anions are those down to 1.2 Å under its outer layer of cations.", "space_group_within_0.05_A": "P2_1", "its_cut_leaves_two_like_faces": true, "the_crystal": {"coordination": 6.8, "bond_A": 2.151, "bader_charge_e": 2.68, "anions": ["8 O on 3 cations at 2.12 Å, -1.33 e", "8 O on 4 cations at 2.19 Å, -1.35 e"]}, "layers_of_cations_from_the_top": {"coordination": [6.0, 6.1, 6.8, 6.8, 6.1, 6.0], "bond_A": [2.133, 2.126, 2.15, 2.15, 2.126, 2.133], "bader_charge_e": [2.62, 2.67, 2.68, 2.68, 2.67, 2.62]}, "spacings_between_them_A": [2.564, 2.703, 2.338, 2.703, 2.564], "their_changes_from_the_crystal's_percent": [10.3, -0.2, 0.6, -0.2, 10.3], "each_face's_anions_and_any_foreign_ones_inside": {"top": ["1 O on 2 cations at 2.04 Å, -1.25 e", "1 O on 3 cations at 2.12 Å, -1.33 e", "1 O on 4 cations at 2.21 Å, -1.35 e", "2 O of a peroxide on 2 cations at 2.23 Å, -0.69 e"], "bottom": ["1 O on 2 cations at 2.04 Å, -1.25 e", "1 O on 3 cations at 2.12 Å, -1.33 e", "1 O on 4 cations at 2.21 Å, -1.35 e", "2 O of a peroxide on 2 cations at 2.23 Å, -0.69 e"]}, "cell_A": [[5.085, 0.0, 0.0], [0.0, 5.263, 0.0], [0.0, 0.0, 29.1]], "fractional_positions": {"O": "0.6288 0.7339 0.7591; 0.4176 0.9305 0.7583; 0.0226 0.3117 0.7490; 0.5072 0.3343 0.6880; 0.0087 0.7569 0.6865; 0.5206 0.8346 0.6715; 0.9694 0.2387 0.6597; 0.3707 0.6103 0.6018; 0.8905 0.8499 0.5976; 0.3921 0.1289 0.5756; 0.8748 0.3671 0.5726; 0.5013 0.7388 0.5085; 0.0056 0.7599 0.5063; 0.4962 0.2599 0.4937; 0.0004 0.2387 0.4915; 0.6270 0.8671 0.4275; 0.1098 0.6287 0.4245; 0.6112 0.3498 0.4025; 0.1311 0.1101 0.3982; 0.5326 0.7384 0.3403; 0.9812 0.3345 0.3285; 0.4930 0.2568 0.3136; 0.9946 0.8343 0.3120; 0.4791 0.8117 0.2511; 0.0840 0.4306 0.2417; 0.8727 0.2338 0.2409", "Zr": "0.2804 0.5695 0.7256; 0.7674 0.0618 0.7167; 0.7378 0.5415 0.6345; 0.2261 0.9798 0.6317; 0.2443 0.4689 0.5410; 0.7514 0.0349 0.5393; 0.7504 0.5349 0.4607; 0.2575 0.9689 0.4590; 0.2756 0.4796 0.3684; 0.7639 0.0414 0.3655; 0.7343 0.5618 0.2833; 0.2211 0.0697 0.2744"}}, "notes_on_the_results": {"doubts": ["The bare film that its change counts from is only metastable, 0.33 J/m² over one that has left the phase, in r²SCAN+rVV10."]}, "run_times": ["a crystal's r²SCAN+rVV10 relaxation in VASP, with steps from PET-MAD, 2 runs (12 to 24 atoms): 274 to 554 s each on 16 vCPUs (AMD EPYC).", "a search of the faces with the learned potential PET-MAD, 5 runs (36 to 38 atoms): 101 to 404 s each on 16 vCPUs (AMD EPYC, Intel Xeon).", "a film's r²SCAN+rVV10 relaxation in VASP, with steps from PET-MAD, 6 runs (36 to 38 atoms): 351 to 1,278 s each on 16 vCPUs (AMD EPYC, Intel Xeon).", "relaxations with the learned potential PET-MAD, 7 runs (36 to 38 atoms): 25 to 71 s each on 8 vCPUs (AMD EPYC, Intel Xeon).", "a film's single points in VASP, in r²SCAN+rVV10, r²SCAN, PBEsol and the LDA, with Bader's charges by critic2, 2 runs (36 to 38 atoms): 453 to 702 s each on 16 vCPUs (AMD EPYC).", "a film's r²SCAN+rVV10 single point in VASP, as a triplet (38 atoms): 1,328 s on 16 vCPUs (AMD EPYC).", "a film's one-shot HSE06 single point in VASP, after one in r²SCAN+rVV10, 2 runs (36 to 38 atoms): 473 to 485 s each on 16 vCPUs (AMD EPYC).", "a film's HSE06 single point in VASP, after one in r²SCAN+rVV10, 2 runs (36 to 38 atoms): 2,006 to 2,588 s each on 32 vCPUs (AMD EPYC, Intel Xeon).", "a crystal's single points in VASP, in r²SCAN+rVV10, r²SCAN, PBEsol and the LDA, with Bader's charges by critic2 (24 atoms): 333 s on 8 vCPUs (AMD EPYC).", "a crystal's one-shot HSE06 single point in VASP, after one in r²SCAN+rVV10, 2 runs (24 atoms): 216 to 330 s each on 16 vCPUs (AMD EPYC).", "a crystal's HSE06 single point in VASP, after one in r²SCAN+rVV10, 3 runs (12 to 24 atoms): 1,148 to 4,087 s each on 32 vCPUs (AMD EPYC).", "a crystal's single points in VASP, in r²SCAN+rVV10, r²SCAN, PBEsol and the LDA, with Bader's charges by critic2, 2 runs (12 to 24 atoms): 179 to 523 s each on 16 vCPUs (AMD EPYC).", "a crystal's one-shot HSE06 single point in VASP, after one in r²SCAN+rVV10 (12 atoms): 197 s on 8 vCPUs (AMD EPYC).", "a molecule's r²SCAN+rVV10 relaxation in VASP, with steps from PET-MAD, and its single points in the other functionals (2 atoms): 832 s on 16 vCPUs (AMD EPYC)."]}